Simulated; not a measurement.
{"material": "amorphous SiO₂/largely crystalline HfO₂ with an oxide layer of 75% Tb and 25% Pr", "family": "dipole layers between amorphous silica and largely crystalline hafnia", "design": {"dopant": "Pr", "codopant": "Tb", "share": 75}, "added_cations_1e14_per_cm2": {"Pr": 1.81, "Tb": 5.44}, "method": "Learned potentials made this structure. NEP89 quenched the two films, and PET-MAD relaxed them, and then, with every mass set to 25 u, melted the middle of the stack at 5000 K, held it at 3200 K for 4.5 ps, cooled it to 1400 K in 9 ps and then to 100 K, and relaxed it. r²SCAN in our DFT code at 500 eV (PAW, Γ point, dipole correction) then relaxed it for up to 12 steps, towards 0.12 eV/Å. Atoms tagged 0 stayed where the potentials put them, and those tagged 2 moved as one body. The undoped stacks' and crystalline oxides' values were calculated beforehand in our DFT code, with the same PAW files. A threshold shift is the vacuum step of a blank, which is the same stack with a layer of HfO₂, less this stack's. The learned potential is poor for open 4f shells, so it melted La in place of Pr, and only the DFT relaxation tells the two apart. There Pr is trivalent, with its 4f electrons held in the core, so their levels are left out of the gap. The learned potential is poor for open 4f shells, so it melted Y in place of Tb, and only the DFT relaxation tells the two apart. There Tb is trivalent, with its 4f electrons held in the core, so their levels are left out of the gap.", "check_against_measurements": "This method missed its check: for six elements, differences between mean shifts were 0.32 V off, where 0.25 was allowed and predicting no change gives 0.44. That supports a large change's direction, and not its size. The other quantities are unchecked. No measured shift was compared for Pr. No measured shift was compared for Tb.", "limits": "There is no silicon channel, gate metal or fixed charge, and the layer was put at the interface by hand. The potentials have no explicit long-range electrostatics. PET-MAD's energies favour large dipoles more than r²SCAN's do, so it probably exaggerates differences between layers. The slab's free faces can set its gap. The melt's height is fixed by an assumed volume for each oxide, which the added thickness mostly repeats.", "note": "This is one small glass. Its step scatters from glass to glass by 0.6 to 1.2 V, depending on the layer, so only the mean of many is a prediction. A state's shares are as our DFT code divides it among the atoms, and another division would give other shares.", "caution": "Some of these results are doubtful; see the notes after them.", "zero_of_the_shifts": "The blank only adds HfO₂ to HfO₂, which should shift nothing, yet its vacuum step lies 0.26 ± 0.05 V from that of the stack with no layer, for an unknown cause. So the zero of these shifts is unsure by about that much, and those from the blank were mostly more negative than the measured ones.", "threshold_shift_of_all_cells_V": {"mean": -0.464, "standard_error": 0.074, "cells": 128, "mean_from_the_stack_with_no_layer": -0.199}, "r2SCAN": {"vacuum_step_hafnia_less_silica_eV": -0.206, "slab_gap_eV": 3.772, "highest_filled_state_shares": {"O": 0.95, "Si": 0.0, "Hf": 0.04, "Tb": 0.0, "Pr": 0.01}, "lowest_empty_state_shares": {"O": 0.69, "Si": 0.2, "Hf": 0.02, "Tb": 0.07, "Pr": 0.02}, "threshold_shift_V": -0.939, "largest_force_left_eV_per_angstrom": 0.047, "dopants": {"Pr": {"effective_coordination_number": 5.28, "oxygen_bond_angstrom": 2.417, "share_of_its_oxygens_on_Si": 0.42, "share_of_its_oxygens_on_Hf": 0.67}, "Tb": {"effective_coordination_number": 5.12, "oxygen_bond_angstrom": 2.278, "share_of_its_oxygens_on_Si": 0.38, "share_of_its_oxygens_on_Hf": 0.57}}, "Si_O_Si_bridges": 44, "oxygens_on_one_Si": 8, "O_O_bonds": 0}, "structure_from_the_learned_potentials": {"cell_angstrom": [10.5, 10.5, 29.0], "elements": "O O O O O O O O O Si O O Si Si O Si Si Si O O O O O O O Si O O O O O Si O O O O O O O O O O Si Si Si O Si O O O Si O O O Si Si O O Si Si Si O Si O Si Si O O Si O Si Si O Hf O O Hf Hf Hf O O Hf Hf O O O O Hf O O O O Hf Hf Hf Hf Hf O O O O Hf Hf O O O Hf O Hf O O O Hf Hf O O Hf O O Hf O Hf O O O Hf Hf O O O O O O Hf O O O O O O O O O O O Tb O O O O Pr O Tb Tb O O Tb O O O Pr Tb Tb O", "tags": "01101110110101000101001000100111001000011100110111111101000100000100111121112212122111121122111111222112222212221121222222121221111122122212111111111111111111111111", "positions_angstrom": [[2.528, 2.356, 7.79], [2.432, 8.134, 11.088], [9.195, 10.004, 10.767], [9.384, 2.866, 5.517], [1.534, 3.619, 12.136], [9.085, 5.074, 9.838], [7.717, 4.813, 12.048], [5.701, 1.542, 8.175], [5.075, 1.76, 10.815], [1.539, 7.349, 9.966], [9.777, 0.232, 5.787], [1.508, 5.8, 10.498], [1.121, 2.605, 8.564], [7.048, 0.679, 13.554], [4.651, 5.591, 5.247], [5.046, 5.304, 8.402], [5.757, 1.38, 6.562], [9.254, 8.88, 9.619], [10.267, 6.33, 7.603], [9.616, 3.06, 11.351], [6.161, 8.542, 7.905], [0.676, 4.146, 8.407], [2.128, 8.289, 13.826], [8.3, 8.687, 6.235], [2.06, 7.514, 8.388], [2.782, 2.344, 6.171], [3.42, 1.222, 13.043], [6.246, 7.569, 5.462], [6.214, 5.723, 7.37], [0.407, 0.996, 12.302], [0.008, 7.916, 10.043], [1.601, 5.244, 12.06], [2.756, 3.814, 5.483], [6.211, 10.37, 6.088], [7.373, 2.884, 10.057], [10.495, 1.789, 7.722], [9.468, 9.701, 8.241], [2.093, 6.323, 6.078], [4.251, 1.66, 5.949], [5.916, 1.802, 13.408], [1.231, 2.077, 10.068], [7.939, 7.9, 9.606], [6.706, 8.83, 6.408], [8.045, 3.649, 6.104], [2.937, 7.674, 12.586], [6.953, 7.354, 12.261], [3.29, 5.213, 6.066], [9.194, 6.949, 15.014], [7.534, 0.667, 15.102], [5.324, 6.572, 9.482], [4.594, 2.121, 12.391], [5.249, 3.972, 9.283], [5.735, 8.914, 10.557], [2.99, 6.004, 12.599], [1.117, 7.121, 7.117], [8.356, 3.949, 10.837], [1.428, 1.684, 5.522], [7.371, 4.934, 5.275], [9.78, 4.975, 8.369], [0.586, 2.442, 11.502], [6.162, 5.963, 5.764], [6.855, 2.518, 6.127], [9.676, 9.382, 6.671], [8.59, 4.231, 7.544], [10.389, 1.69, 6.091], [6.296, 7.929, 9.377], [3.717, 4.89, 7.596], [0.492, 8.458, 6.425], [5.932, 8.576, 12.134], [0.459, 5.913, 12.973], [5.844, 2.48, 9.565], [9.557, 0.009, 12.266], [3.616, 9.17, 23.753], [3.634, 4.63, 17.292], [0.146, 5.54, 20.084], [7.29, 0.235, 20.012], [1.868, 2.769, 23.322], [1.868, 8.018, 23.32], [0.169, 4.403, 18.149], [7.119, 6.729, 23.689], [7.099, 5.612, 20.138], [3.617, 5.354, 22.222], [5.368, 8.017, 23.321], [3.634, 0.453, 20.008], [7.104, 2.877, 19.971], [10.319, 0.823, 15.29], [7.472, 3.525, 15.479], [0.121, 0.104, 22.222], [0.134, 0.37, 20.022], [10.4, 8.036, 19.494], [0.115, 3.92, 23.746], [5.366, 9.484, 21.933], [1.923, 2.006, 19.622], [5.273, 2.121, 19.656], [6.966, 9.604, 18.276], [5.544, 6.715, 19.448], [9.061, 2.29, 15.878], [8.964, 9.801, 17.799], [0.118, 6.73, 23.689], [3.619, 1.48, 23.695], [1.868, 4.233, 21.931], [0.4, 9.661, 18.388], [3.645, 10.017, 18.164], [8.87, 9.488, 21.929], [1.87, 1.507, 21.741], [8.871, 6.759, 21.735], [8.868, 2.767, 23.315], [0.118, 9.171, 23.746], [8.664, 1.788, 19.662], [7.115, 3.918, 23.742], [5.364, 1.505, 21.735], [7.119, 1.478, 23.686], [8.825, 6.71, 19.663], [1.722, 6.89, 19.573], [5.368, 6.756, 21.737], [7.005, 8.617, 16.46], [5.366, 2.768, 23.316], [8.867, 4.236, 21.928], [8.873, 1.508, 21.733], [0.117, 5.353, 22.22], [1.87, 6.755, 21.737], [7.118, 0.102, 22.22], [2.261, 8.643, 18.774], [3.618, 3.921, 23.748], [5.562, 5.979, 17.571], [7.117, 5.353, 22.22], [3.618, 0.103, 22.226], [5.084, 3.347, 18.013], [5.024, 8.502, 18.424], [0.615, 8.84, 16.362], [2.064, 3.588, 18.152], [3.567, 2.986, 20.174], [1.87, 9.482, 21.929], [8.869, 8.02, 23.317], [7.292, 7.997, 19.408], [3.617, 6.728, 23.692], [0.118, 1.479, 23.692], [5.365, 4.235, 21.926], [3.608, 6.042, 19.774], [7.118, 9.169, 23.746], [1.889, 0.679, 17.976], [1.307, 6.074, 17.76], [8.948, 5.649, 17.988], [10.191, 3.872, 16.28], [5.474, 0.647, 18.036], [9.035, 6.901, 12.862], [8.466, 1.906, 17.655], [4.534, 7.981, 12.764], [6.084, 6.206, 14.773], [3.772, 3.503, 15.756], [2.019, 0.154, 14.692], [3.238, 6.324, 16.055], [4.977, 7.668, 16.063], [9.016, 9.282, 15.588], [3.735, 9.78, 16.131], [9.6, 9.198, 13.227], [1.181, 6.91, 15.567], [6.389, 9.77, 13.096], [8.342, 1.007, 12.661], [4.539, 3.712, 12.489], [5.546, 2.205, 16.039], [5.628, 5.474, 12.83], [7.662, 5.59, 16.157], [10.462, 2.889, 19.496]]}, "structure_after_r2SCAN": {"cell_angstrom": [10.5, 10.5, 29.0], "elements": "O O O O O O O O O Si O O Si Si O Si Si Si O O O O O O O Si O O O O O Si O O O O O O O O O O Si Si Si O Si O O O Si O O O Si Si O O Si Si Si O Si O Si Si O O Si O Si Si O Hf O O Hf Hf Hf O O Hf Hf O O O O Hf O O O O Hf Hf Hf Hf Hf O O O O Hf Hf O O O Hf O Hf O O O Hf Hf O O Hf O O Hf O Hf O O O Hf Hf O O O O O O Hf O O O O O O O O O O O Tb O O O O Pr O Tb Tb O O Tb O O O Pr Tb Tb O", "tags": "01101110110101000101001000100111001000011100110111111101000100000100111121112212122111121122111111222112222212221121222222121221111122122212111111111111111111111111", "positions_angstrom": [[2.528, 2.356, 7.79], [2.451, 8.181, 10.982], [9.134, 10.125, 10.655], [9.384, 2.866, 5.517], [1.499, 3.664, 12.131], [9.062, 5.094, 9.817], [7.682, 4.809, 11.97], [5.701, 1.542, 8.175], [5.026, 1.698, 10.708], [1.506, 7.375, 9.944], [9.777, 0.232, 5.787], [1.444, 5.83, 10.475], [1.121, 2.605, 8.564], [6.955, 0.741, 13.398], [4.651, 5.591, 5.247], [5.046, 5.304, 8.402], [5.757, 1.38, 6.562], [9.227, 8.912, 9.616], [10.267, 6.33, 7.603], [9.624, 3.085, 11.291], [6.161, 8.542, 7.905], [0.676, 4.146, 8.407], [2.043, 8.368, 13.66], [8.3, 8.687, 6.235], [2.06, 7.514, 8.388], [2.782, 2.344, 6.171], [3.268, 1.222, 12.838], [6.246, 7.569, 5.462], [6.214, 5.723, 7.37], [0.361, 1.018, 12.239], [-0.023, 7.951, 10.056], [1.588, 5.283, 12.038], [2.756, 3.814, 5.483], [6.211, 10.37, 6.088], [7.373, 2.856, 10.023], [10.495, 1.789, 7.722], [9.468, 9.701, 8.241], [2.093, 6.323, 6.078], [4.251, 1.66, 5.949], [5.776, 1.812, 13.241], [1.263, 2.094, 10.064], [7.925, 7.923, 9.608], [6.706, 8.83, 6.408], [8.045, 3.649, 6.104], [2.916, 7.744, 12.487], [6.85, 7.354, 12.04], [3.29, 5.213, 6.066], [9.055, 6.992, 14.764], [7.414, 0.738, 14.94], [5.321, 6.569, 9.483], [4.451, 2.114, 12.229], [5.271, 3.974, 9.264], [5.655, 8.983, 10.466], [2.989, 6.073, 12.501], [1.117, 7.121, 7.117], [8.342, 3.937, 10.789], [1.428, 1.684, 5.522], [7.371, 4.934, 5.275], [9.78, 4.975, 8.369], [0.592, 2.47, 11.483], [6.162, 5.963, 5.764], [6.855, 2.518, 6.127], [9.676, 9.382, 6.671], [8.59, 4.231, 7.544], [10.389, 1.69, 6.091], [6.28, 7.942, 9.38], [3.717, 4.89, 7.596], [0.492, 8.458, 6.425], [5.876, 8.613, 12.032], [0.47, 5.961, 12.973], [5.839, 2.47, 9.544], [9.488, 0.078, 12.168], [3.571, 9.221, 23.374], [3.564, 4.715, 16.94], [0.103, 5.582, 19.712], [7.226, 0.304, 19.66], [1.822, 2.82, 22.944], [1.823, 8.069, 22.942], [0.125, 4.425, 17.79], [7.074, 6.78, 23.31], [7.053, 5.668, 19.752], [3.571, 5.405, 21.843], [5.322, 8.068, 22.942], [3.562, 0.517, 19.646], [7.065, 2.947, 19.616], [10.178, 0.855, 14.998], [7.363, 3.588, 15.141], [0.076, 0.155, 21.843], [0.109, 0.426, 19.659], [10.359, 8.072, 19.122], [0.07, 3.971, 23.367], [5.321, 9.535, 21.554], [1.87, 2.05, 19.251], [5.223, 2.205, 19.316], [6.897, 9.667, 17.95], [5.5, 6.783, 19.098], [8.979, 2.375, 15.533], [8.898, 9.889, 17.506], [0.073, 6.781, 23.31], [3.573, 1.531, 23.316], [1.823, 4.284, 21.552], [0.346, 9.707, 18.051], [3.586, 10.071, 17.834], [8.824, 9.539, 21.55], [1.824, 1.558, 21.362], [8.825, 6.81, 21.356], [8.822, 2.818, 22.937], [0.073, 9.222, 23.368], [8.609, 1.851, 19.304], [7.069, 3.969, 23.363], [5.319, 1.556, 21.356], [7.073, 1.529, 23.307], [8.782, 6.759, 19.297], [1.68, 6.931, 19.214], [5.322, 6.807, 21.358], [6.929, 8.664, 16.16], [5.32, 2.819, 22.937], [8.822, 4.288, 21.549], [8.828, 1.559, 21.354], [0.072, 5.404, 21.842], [1.825, 6.806, 21.359], [7.072, 0.153, 21.841], [2.216, 8.682, 18.415], [3.572, 3.972, 23.37], [5.51, 6.075, 17.212], [7.071, 5.404, 21.842], [3.572, 0.154, 21.848], [5.038, 3.47, 17.697], [4.966, 8.576, 18.104], [0.54, 8.885, 16.052], [2.011, 3.591, 17.764], [3.5, 3.042, 19.815], [1.825, 9.533, 21.55], [8.824, 8.071, 22.938], [7.252, 8.048, 19.042], [3.572, 6.78, 23.314], [0.072, 1.53, 23.314], [5.32, 4.286, 21.548], [3.565, 6.091, 19.403], [7.073, 9.22, 23.367], [1.832, 0.715, 17.574], [1.309, 6.065, 17.418], [8.944, 5.71, 17.626], [10.16, 3.919, 15.906], [5.408, 0.738, 17.707], [8.954, 6.881, 12.657], [8.39, 2.023, 17.308], [4.484, 8.1, 12.721], [5.992, 6.274, 14.473], [3.753, 3.626, 15.393], [1.898, 0.159, 14.523], [3.17, 6.408, 15.721], [4.885, 7.779, 15.71], [8.915, 9.314, 15.319], [3.729, 9.89, 15.806], [9.519, 9.21, 13.025], [1.063, 6.898, 15.269], [6.412, 9.782, 12.972], [8.272, 1.091, 12.543], [4.382, 3.702, 12.223], [5.501, 2.259, 15.797], [5.542, 5.446, 12.604], [7.509, 5.634, 15.907], [10.412, 2.936, 19.145]]}, "notes_on_the_results": {"known_limit": "Where our DFT code holds a lanthanide's 4f shell in the core, it uses pslibrary's PAW files with an added f projector. That projector was set by agreement with VASP, so a repeat in VASP isn't wholly independent. "}, "run_times": ["melt and quench of 2 cells with the learned potential PET-MAD, 64 runs (164 atoms): 2,642 to 5,636 s each on 4 vCPUs (AMD EPYC, Intel Xeon).", "r²SCAN relaxation in our DFT code, 128 runs (164 atoms): 145 to 1,518 s each on 16 vCPUs (AMD EPYC, Intel Xeon).", "HSE06 single point in our DFT code, 4 runs (164 atoms): 459 to 726 s each on 16 vCPUs (AMD EPYC)."]}